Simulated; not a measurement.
{"formula": "La3InAl", "space_group": "Cmcm", "property": "Bader charges", "method": {"name": "r²SCAN, with Bader's analysis of the density", "program": "our DFT code", "known_error": "In our tests on over 100 crystals, our DFT code's and VASP's mean charges of an element differed by 0.01 e in the median, and by about 0.3 e at most, in perchlorates, where our DFT code's match a calculation with all the electrons."}, "notes": ["Sites are numbered by element in the order of the structure's list, and are given only where an element's atoms differ by 0.05 e or more.", "A Bader charge is not an oxidation state: in a salt it's usually smaller, and in an alloy it also counts how the atoms share the space.", "Our own script averages the atoms' charges, and gives any maximum of the density on a bond between two like atoms of a non-metal or metalloid to those atoms.", "Electrons between the atoms, as in an electride, count as an atom's unless the density has a maximum there.", "The remaining notes are on the crystal's structure and ground state.", "r²SCAN can give a metal moments that are too large, or that the real one lacks, and can choose the wrong order."], "structure": {"cell": {"a": 5.634, "b": 19.764, "c": 5.646}, "sites": [["La", "4c", 0, 0.0617, 0.25], ["La", "4c", 0, 0.2495, 0.25], ["La", "4c", 0, 0.4357, 0.25], ["In", "4c", 0, 0.6538, 0.25], ["Al", "4c", 0, 0.8466, 0.25]], "relaxed_in": "r²SCAN", "starting_structure": "a calculated one from the Alexandria database"}, "values": {"mean_charges_e": {"La": 0.85, "In": -1.28, "Al": -1.27}, "charges_of_unlike_sites_e": {"La1": 0.67, "La2": 1.14, "La3": 0.74}, "mean_basin_volumes_Å3": {"La": 29.4, "In": 35.5, "Al": 33.6}}, "ground_state": {"method": "r²SCAN", "program": "our DFT code", "energy_above_hull_meV_per_atom": 92, "magnetic_order": "antiferromagnetic"}, "run_times": {"this_property": ["Our DFT code, r²SCAN single point with Bader charges (20 atoms, 192 k-points, spin-polarised): 6.7 min on 16 vCPUs (Intel Xeon)."]}}